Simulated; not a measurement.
{"formula": "K2PtCl6", "space_group": "Fm-3m", "property": "point defect", "of": {"defect": "interstitial Cl"}, "method": {"name": "HSE06 supercell at one k-point, with the atoms held where r²SCAN+rVV10 left them after a search in PBEsol, and corrected for its size", "program": "VASP 6.6.1, with our DFT code for the band gap and the permittivities, and pydefect 0.10.1 for the correction"}, "notes": ["Charges from +1 to −1 were calculated, in a supercell of 54 atoms whose images lie 11.8 Å apart. There, at one mean-value k-point, away from Γ, VASP relaxed nine defect structures with PBEsol, and then, with r²SCAN+rVV10, the best at each charge that the defect held. A relaxation stops, often at its first step in the second functional, once it is predicted to gain under 4 meV more in the first or 8 meV in the second, and that gain is counted. One that runs out of steps may have up to 50 meV left. The size correction (after Kumagai and Oba) uses a static permittivity of 6.7.", "Each charge's spin was chosen at a k-point that splits degenerate levels, and in PBEsol unless another came close there, so a higher one may be the true one. Only its likeliest places were calculated, so a lower one may have been missed. Only the nearest neighbours are listed, so longer bonds may be left out.", "The remaining notes are on the crystal's structure and ground state.", "In our tests on compounds of Rh, Ir, Pd, Pt or Au with oxygen or a halogen, the gap in r²SCAN+rVV10 was typically 30 to 50% narrower than HSE06's, which may itself be too wide.", "With spin–orbit coupling a gap in r²SCAN+rVV10 is usually too narrow, so it needn't be nearer the real one than the gap without."], "caution": "Some of these results are doubtful; see the notes after them.", "values": {"host_band_gap_eV": 3.07, "stable_charges": [1, 0, -1], "transition_levels": [{"charges": "+1/0", "above_valence_band_eV": 1.91, "below_conduction_band_eV": 1.15}, {"charges": "0/-1", "above_valence_band_eV": 1.93, "below_conduction_band_eV": 1.13}]}, "structure": {"cell": {"a": 9.661}, "sites": [["K", "8c", 0.25, 0.25, 0.25], ["Pt", "4a", 0, 0, 0], ["Cl", "24e", 0.2407, 0, 0]], "relaxed_in": "r²SCAN+rVV10", "starting_structure": "a measured one from the Crystallography Open Database"}, "ground_state": {"method": "r²SCAN+rVV10", "program": "our DFT code", "energy_above_hull_meV_per_atom": 0, "magnetic_order": "none"}, "notes_on_the_results": {"notes": ["VASP then ran HSE06 on three of the defect's structures and on the perfect cell, with the atoms held. Those are the states that were stable in r²SCAN or might become so, and the hybrid hasn't tested any other charge. The valence-band top is the perfect cell's highest level, moved by r²SCAN's step from its k-point to the true top, and the gap of 3.1 eV is HSE06's by our DFT code. These values leave out spin–orbit coupling, which narrows the ground state's gap by 0.13 eV.", "As the Fermi level rises through the gap, the defect's charge goes from +1 to 0, then −1. (+1/0) lies 1.91 eV above the valence-band top and 1.15 eV below the conduction-band bottom. (0/−1) lies 1.93 eV above the valence-band top and 1.13 eV below the conduction-band bottom.", "Counting from the valence-band top, the study from r²SCAN+rVV10's energies, in the same gap, has (+1/−1) at 1.83 eV.", "At a charge of −1, it has 6 Cl at 2.68 to 2.70 Å. At a charge of 0, with one unpaired electron and 59% of the atoms' spin on one Cl, it has 4 Cl at 2.61 to 3.13 Å and 2 K at 3.07 to 3.10 Å, and 2 Cl atoms have moved 0.9 to 1.1 Å away from it. At a charge of +1, it has 2 Cl at 2.26 Å.", "At a charge of −1 at least one starting structure didn't settle, or rearranged the whole cell, and is left out.", "The charge 0 is stable by only 0.01 eV, which is within this method's error, so it may not be stable at all. In such a compound of Pt, HSE06's gap may be too wide as well as too narrow, and the levels' depths err with it.", "The remaining notes are on the crystal's structure and ground state.", "An estimate puts this formula's other structure higher. It rests on a stored DFT result in our DFT code's r²SCAN, shifted by a fit to the scale of our DFT code's r²SCAN+rVV10. Only the shift depends on a structure that a learned potential relaxed."], "on_the_method": {"known_error": "This sort of defect wasn't checked systematically, but donors' levels deeper than 0.1 eV were 0.3 eV from measured ones on average, and anion vacancies' 0.5 eV."}}, "run_times": {"this_property": ["Our DFT code, r²SCAN single point, 2 runs (9 atoms): 4 s (4×4×4 k-mesh) and 6 s (6×6×6 k-mesh) on 4 vCPUs (AMD EPYC).", "Our DFT code, r²SCAN single point with band energies, 2 runs (9 atoms, 4×4×4 k-mesh): 5 s (bands at 20 k-points) and 6 s (bands at 3 k-points) on 4 vCPUs (AMD EPYC).", "Our DFT code, HSE06 single point (9 atoms, 4×4×4 k-mesh): 14 s on 16 vCPUs (Intel Xeon).", "Our DFT code, r²SCAN single point with band energies (9 atoms, 5×5×5 k-mesh, bands at 4 k-points): 5 s on 4 vCPUs (Intel Xeon).", "Our DFT code, r²SCAN DFPT Γ-point phonons, permittivity and Born charges with their ground state (9 atoms, 4×4×4 k-mesh, further k-points of its own for the field's response): 19 s on 16 vCPUs (Intel Xeon).", "pydefect, finite-size charge corrections, 11 runs: 2 to 3 s each on 4 vCPUs, summing to 24 s.", "Its runs, timed or not, include those on the perfect crystal, and the semilocal search for the defect's structures."]}}